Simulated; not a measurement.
{"material": "amorphous Al₀.₉Si₀.₁O₀.₉₄N₀.₄ on GaN", "family": "amorphous insulators on GaN and silicon carbide", "design": {"channel": "GaN", "host": "Al", "guest": "Si", "share": 0.1, "nitrogen": 0.3}, "what": "one cell of amorphous Al₀.₉Si₀.₁O₀.₉₄N₀.₄", "formula": "Al50N22O52Si5", "method": "Quenched from the melt with the learned potential PET-MAD, which also gave the vibrations, and relaxed with its cell in r²SCAN (our DFT code). The gap with vibrations is from one snapshot, so its difference from the gap at rest is noisy. A gap is at Γ. It passes over one filled level for every 20 anions, and up to as many empty ones that are spread over fewer than ten atoms. Our DFT code is version 0.2.0, and VASP is version 6.6.1, in our patched build r10. PET-MAD gives forces in two ways, as the gradient of its energy and by a quicker direct prediction, which needn't agree with it. This cell was quenched with the gradient, and the glasses in the method's own check against measurements with the direct forces. The optical permittivity is from r²SCAN in VASP.", "check_against_measurements": {"summary": "Barriers for holes were compared with 18 photoemission values from three groups, mostly of simple oxides on GaN. A change of insulator within one group's values was 0.63 eV off, against 1.03 eV for predicting no change, but among the metal oxides alone it was hardly better than predicting no change. Barriers for electrons failed the same check (1.6 eV off, no better than no change), and oxynitrides, the interface's own dipole and the other properties are unchecked.", "properties": {"barrier for holes": {"bar": "missed, with an error in a change of 0.63 eV, where 0.5 was allowed and predicting no change gives 1.03", "least_change_taken_as_resolved": "0.65 eV"}}, "failed": {"barrier for electrons": "an error in a change of 1.63 eV, against a bar of 0.50 and 1.60 for predicting no change"}}, "known_limit": "Against 12 measured cases on GaN and SiC, ten of this method's conduction edges were within about 0.8 eV, as often high as low. MgO's was about 3 eV too low, and that of an oxide of Al and Ti 1.5 eV too high. So a change in the barrier for electrons between insulators was no better than predicting none.", "caveats": ["By our own rule, a cell is partly crystallised if its cations' strongest Bragg peak is over half a perfect crystal's. Glassy ones have 0.15 to 0.4 of it, and some lie between.", "The hybrid's gaps of these glasses can miss those of real films by about 2 eV either way. Silica's is 9.9 eV against a measured 8.9 (Afanas'ev and Stesmans, 2000), and MgO's barriers on GaN are 2.3 eV for holes and 0.1 for electrons, against a measured 1.2 and 2.8 (Supardan and colleagues, 2019)."], "quench_ps": 13.8, "partly_crystallised": false, "density_g_cm3": 3.004, "optical_permittivity_zz": 3.18, "gap_ev": {"r2scan": 3.579, "hse06": 4.458, "dielectric_dependent_pbe0": 5.76, "dielectric_dependent_pbe0_with_vibrations": 5.491}, "cations": {"Al": {"anions_around": 4.32, "median_bond_angstrom": 1.842}, "Si": {"anions_around": 4.0, "median_bond_angstrom": 1.674}}, "largest_force_left_ev_angstrom": 0.038, "structure_from_learned_potential": {"lattice_angstrom": [[11.355, 0.0, 0.0], [0.0, 11.355, 0.0], [0.0, 0.0, 11.355]], "sites_fractional": [["O", 0.3739, 0.2077, 0.5837], ["Al", 0.4301, 0.9415, 0.2746], ["O", 0.0888, 0.5032, 0.1718], ["Al", 0.3456, 0.5755, 0.8418], ["O", 0.5627, 0.0229, 0.2868], ["O", 0.8913, 0.0665, 0.6766], ["O", 0.493, 0.5638, 0.8816], ["O", 0.2575, 0.8454, 0.9861], ["Al", 0.5914, 0.328, 0.7486], ["Al", 0.5415, 0.7394, 0.3241], ["O", 0.2385, 0.3158, 0.0947], ["O", 0.4082, 0.9441, 0.1148], ["N", 0.9818, 0.2658, 0.1448], ["O", 0.2593, 0.7524, 0.5507], ["Al", 0.1071, 0.9907, 0.7524], ["O", 0.039, 0.8564, 0.1141], ["Al", 0.5481, 0.5451, 0.5426], ["O", 0.4897, 0.4006, 0.0447], ["Al", 0.0061, 0.7329, 0.7126], ["Al", 0.6375, 0.325, 0.5137], ["Al", 0.938, 0.3546, 0.4688], ["Al", 0.73, 0.1495, 0.386], ["Al", 0.2208, 0.5583, 0.1026], ["Al", 0.8425, 0.1932, 0.1266], ["Al", 0.207, 0.344, 0.9258], ["Al", 0.9055, 0.926, 0.0987], ["N", 0.1103, 0.6058, 0.6795], ["Al", 0.3215, 0.7177, 0.4113], ["Al", 0.3657, 0.522, 0.3247], ["Al", 0.3794, 0.3609, 0.1564], ["O", 0.8905, 0.6756, 0.6042], ["N", 0.1534, 0.8976, 0.3614], ["O", 0.4577, 0.7258, 0.0467], ["O", 0.7496, 0.8526, 0.5989], ["Al", 0.0268, 0.2556, 0.7619], ["O", 0.6077, 0.8181, 0.1962], ["O", 0.6465, 0.9854, 0.0565], ["O", 0.9932, 0.3372, 0.6129], ["N", 0.8218, 0.4725, 0.2087], ["Al", 0.8876, 0.9198, 0.6509], ["Al", 0.0543, 0.1056, 0.9986], ["N", 0.5699, 0.2041, 0.4199], ["N", 0.554, 0.9886, 0.6097], ["O", 0.545, 0.2474, 0.884], ["Al", 0.8916, 0.6496, 0.4536], ["Al", 0.5208, 0.1427, 0.5736], ["Al", 0.3368, 0.8642, 0.8506], ["Al", 0.1056, 0.4454, 0.6402], ["O", 0.5875, 0.8316, 0.4351], ["Al", 0.1269, 0.2257, 0.1943], ["O", 0.7327, 0.2692, 0.0303], ["O", 0.6317, 0.6251, 0.6558], ["O", 0.8288, 0.8834, 0.226], ["O", 0.263, 0.9673, 0.7573], ["O", 0.0871, 0.4073, 0.7953], ["N", 0.3864, 0.7925, 0.287], ["Si", 0.4058, 0.2034, 0.8615], ["O", 0.7589, 0.1188, 0.2365], ["O", 0.3562, 0.132, 0.9698], ["Si", 0.4883, 0.1539, 0.3009], ["Al", 0.3364, 0.0961, 0.1173], ["O", 0.2424, 0.0179, 0.5314], ["Al", 0.8057, 0.3564, 0.911], ["Al", 0.536, 0.8674, 0.0436], ["Al", 0.7582, 0.5023, 0.348], ["O", 0.7411, 0.0121, 0.45], ["N", 0.8864, 0.4716, 0.9853], ["O", 0.8697, 0.8142, 0.767], ["N", 0.2242, 0.5187, 0.9435], ["Al", 0.777, 0.1511, 0.7261], ["O", 0.845, 0.6781, 0.0872], ["O", 0.4935, 0.8988, 0.8801], ["O", 0.3318, 0.3706, 0.3308], ["O", 0.6422, 0.4625, 0.4396], ["N", 0.9887, 0.6896, 0.3246], ["N", 0.0254, 0.7064, 0.8875], ["O", 0.8686, 0.2528, 0.8106], ["O", 0.1285, 0.1402, 0.7047], ["Al", 0.575, 0.2743, 0.0424], ["O", 0.7572, 0.6654, 0.3557], ["N", 0.3701, 0.5319, 0.1648], ["N", 0.3234, 0.3136, 0.8095], ["Al", 0.688, 0.9628, 0.2132], ["Al", 0.1047, 0.8281, 0.9708], ["O", 0.6911, 0.4223, 0.8221], ["O", 0.3296, 0.5344, 0.6836], ["Al", 0.2839, 0.0988, 0.6596], ["O", 0.8718, 0.4963, 0.4555], ["O", 0.1693, 0.0935, 0.1129], ["N", 0.6578, 0.2231, 0.6466], ["N", 0.4761, 0.2171, 0.1651], ["Al", 0.8634, 0.7309, 0.9199], ["Al", 0.9586, 0.4197, 0.1296], ["Al", 0.098, 0.7983, 0.2521], ["O", 0.824, 0.8665, 0.9784], ["Al", 0.3574, 0.3632, 0.6509], ["O", 0.6513, 0.5632, 0.056], ["Al", 0.204, 0.3263, 0.416], ["Al", 0.7627, 0.0066, 0.9535], ["Al", 0.161, 0.8841, 0.5219], ["N", 0.3531, 0.0801, 0.2999], ["N", 0.0494, 0.878, 0.6418], ["N", 0.8921, 0.0713, 0.0326], ["Al", 0.3319, 0.7877, 0.1222], ["Al", 0.7606, 0.7191, 0.6865], ["O", 0.0689, 0.9712, 0.9028], ["N", 0.5167, 0.4059, 0.6248], ["Al", 0.5509, 0.9967, 0.7697], ["N", 0.4607, 0.6163, 0.4224], ["N", 0.1399, 0.1975, 0.3527], ["Si", 0.6502, 0.9246, 0.5187], ["Si", 0.2523, 0.6613, 0.6677], ["O", 0.4357, 0.1049, 0.7598], ["Al", 0.0854, 0.5547, 0.3201], ["Al", 0.0919, 0.5602, 0.8561], ["O", 0.7445, 0.6626, 0.8398], ["O", 0.8029, 0.2759, 0.4416], ["Si", 0.788, 0.5418, 0.0806], ["Al", 0.6289, 0.5661, 0.8094], ["O", 0.0706, 0.4223, 0.4021], ["O", 0.2291, 0.5966, 0.3679], ["Al", 0.496, 0.5616, 0.049], ["Al", 0.846, 0.7262, 0.2376], ["Al", 0.2114, 0.0559, 0.3777], ["O", 0.6949, 0.0477, 0.8214], ["N", 0.3057, 0.7236, 0.7878], ["O", 0.1963, 0.7094, 0.1543], ["O", 0.2252, 0.379, 0.5639], ["O", 0.0921, 0.2286, 0.9119]]}, "structure_after_r2scan": {"lattice_angstrom": [[11.152, -0.089, -0.029], [-0.089, 11.693, 0.162], [-0.029, 0.162, 11.151]], "sites_fractional": [["O", 0.3682, 0.2101, 0.5798], ["Al", 0.428, 0.9375, 0.2789], ["O", 0.085, 0.508, 0.1756], ["Al", 0.3286, 0.5755, 0.8428], ["O", 0.565, 0.0192, 0.29], ["O", 0.8922, 0.0622, 0.683], ["O", 0.478, 0.5569, 0.8868], ["O", 0.2602, 0.8385, 0.9836], ["Al", 0.5954, 0.3323, 0.7485], ["Al", 0.549, 0.7416, 0.3288], ["O", 0.242, 0.3137, 0.0964], ["O", 0.4098, 0.9405, 0.1154], ["N", 0.98, 0.2734, 0.1534], ["O", 0.2651, 0.7568, 0.5453], ["Al", 0.1048, 0.9882, 0.7434], ["O", 0.041, 0.8492, 0.1094], ["Al", 0.5509, 0.5408, 0.5479], ["O", 0.5143, 0.4063, 0.0741], ["Al", 0.0036, 0.7293, 0.7064], ["Al", 0.6373, 0.3238, 0.5086], ["Al", 0.9384, 0.3571, 0.4667], ["Al", 0.734, 0.1495, 0.3882], ["Al", 0.2194, 0.5608, 0.106], ["Al", 0.8497, 0.1895, 0.1261], ["Al", 0.2045, 0.3461, 0.9292], ["Al", 0.9136, 0.9289, 0.0992], ["N", 0.0982, 0.6116, 0.6453], ["Al", 0.3306, 0.7084, 0.4142], ["Al", 0.3709, 0.5197, 0.3269], ["Al", 0.3836, 0.3595, 0.1642], ["O", 0.8747, 0.6798, 0.6032], ["N", 0.1476, 0.904, 0.3537], ["O", 0.4657, 0.7252, 0.0505], ["O", 0.736, 0.8591, 0.6116], ["Al", 0.0311, 0.2562, 0.7578], ["O", 0.6149, 0.8197, 0.1989], ["O", 0.6491, 0.9871, 0.0585], ["O", 0.9958, 0.3372, 0.6119], ["N", 0.8122, 0.4757, 0.1991], ["Al", 0.8844, 0.9209, 0.6484], ["Al", 0.0651, 0.0958, 0.9878], ["N", 0.5717, 0.2019, 0.4174], ["N", 0.544, 0.9963, 0.6078], ["O", 0.5418, 0.2569, 0.8901], ["Al", 0.8934, 0.6473, 0.456], ["Al", 0.5175, 0.1484, 0.5766], ["Al", 0.3357, 0.8572, 0.8433], ["Al", 0.1054, 0.4538, 0.6413], ["O", 0.587, 0.8361, 0.4389], ["Al", 0.1279, 0.2257, 0.1919], ["O", 0.7415, 0.2707, 0.0301], ["O", 0.6248, 0.6194, 0.6651], ["O", 0.8352, 0.8842, 0.2287], ["O", 0.265, 0.9656, 0.7533], ["O", 0.0772, 0.4119, 0.7976], ["N", 0.389, 0.7901, 0.2892], ["Si", 0.403, 0.2052, 0.8631], ["O", 0.7642, 0.1146, 0.2382], ["O", 0.3517, 0.1261, 0.9675], ["Si", 0.4906, 0.1465, 0.2992], ["Al", 0.3389, 0.0925, 0.1186], ["O", 0.2406, 0.0164, 0.5286], ["Al", 0.8147, 0.3562, 0.9086], ["Al", 0.5396, 0.8685, 0.0456], ["Al", 0.7572, 0.5057, 0.3437], ["O", 0.7446, 0.0153, 0.4587], ["N", 0.9023, 0.4772, 0.9784], ["O", 0.8723, 0.8157, 0.7652], ["N", 0.2085, 0.5151, 0.9489], ["Al", 0.7795, 0.152, 0.7246], ["O", 0.8446, 0.6815, 0.0836], ["O", 0.4932, 0.8974, 0.8781], ["O", 0.3393, 0.3708, 0.3329], ["O", 0.6431, 0.4607, 0.4388], ["N", 0.9909, 0.6883, 0.3252], ["N", 0.0216, 0.7001, 0.8854], ["O", 0.8705, 0.253, 0.8088], ["O", 0.1295, 0.1377, 0.7039], ["Al", 0.5812, 0.2776, 0.0475], ["O", 0.7544, 0.6634, 0.3513], ["N", 0.3701, 0.5295, 0.1636], ["N", 0.3199, 0.3142, 0.8125], ["Al", 0.6926, 0.9629, 0.2172], ["Al", 0.1056, 0.8196, 0.9648], ["O", 0.6956, 0.4251, 0.8243], ["O", 0.3171, 0.5356, 0.6841], ["Al", 0.2834, 0.0968, 0.6552], ["O", 0.8759, 0.4977, 0.4513], ["O", 0.1677, 0.0945, 0.1138], ["N", 0.6587, 0.2276, 0.6471], ["N", 0.4759, 0.2107, 0.1613], ["Al", 0.8616, 0.7456, 0.914], ["Al", 0.9568, 0.4205, 0.1398], ["Al", 0.1011, 0.7967, 0.252], ["O", 0.8262, 0.8739, 0.9782], ["Al", 0.354, 0.3611, 0.652], ["O", 0.6589, 0.5639, 0.018], ["Al", 0.2056, 0.3227, 0.4176], ["Al", 0.7658, 0.0106, 0.9543], ["Al", 0.1632, 0.8825, 0.5156], ["N", 0.3538, 0.0732, 0.2982], ["N", 0.0473, 0.8769, 0.6348], ["N", 0.9011, 0.0727, 0.0327], ["Al", 0.3361, 0.7856, 0.1231], ["Al", 0.7481, 0.7214, 0.6872], ["O", 0.0715, 0.9649, 0.8986], ["N", 0.5135, 0.4014, 0.6221], ["Al", 0.5474, 0.0014, 0.7708], ["N", 0.4693, 0.6146, 0.4214], ["N", 0.1447, 0.197, 0.3526], ["Si", 0.6433, 0.9308, 0.5229], ["Si", 0.2426, 0.6607, 0.6606], ["O", 0.4386, 0.1139, 0.7595], ["Al", 0.0864, 0.555, 0.326], ["Al", 0.0494, 0.5405, 0.895], ["O", 0.7415, 0.6717, 0.8418], ["O", 0.8041, 0.2778, 0.4375], ["Si", 0.7943, 0.5485, 0.0686], ["Al", 0.6297, 0.5653, 0.8369], ["O", 0.0715, 0.4161, 0.3941], ["O", 0.2346, 0.5907, 0.3732], ["Al", 0.4962, 0.562, 0.0515], ["Al", 0.8472, 0.7305, 0.2358], ["Al", 0.2074, 0.0559, 0.3734], ["O", 0.6927, 0.0531, 0.8226], ["N", 0.2946, 0.7208, 0.7843], ["O", 0.199, 0.7065, 0.1572], ["O", 0.2223, 0.3804, 0.5641], ["O", 0.0935, 0.2273, 0.911]]}, "run_times": ["r²SCAN and HSE06 on the channel's crystal in our DFT code (4 atoms): 11 s on 16 vCPUs (Intel Xeon).", "melt and quench of the insulator on the channel with PET-MAD, 10 runs (312 atoms): 1,296 to 5,108 s each on 16 vCPUs (AMD EPYC, Intel Xeon).", "r²SCAN relaxation of the stack in our DFT code, 10 runs (402 atoms): 342 to 895 s each on 16 vCPUs (AMD EPYC, Intel Xeon).", "melt, quench and vibrations of the glass with PET-MAD, on its energy's gradient, 6 runs (129 atoms): 3,103 to 5,280 s each on 4 vCPUs (AMD EPYC, Intel Xeon).", "r²SCAN relaxation of the glass in our DFT code, 6 runs (129 atoms): 105 to 243 s each on 16 vCPUs (AMD EPYC).", "levels of the glass in our DFT code, once with HSE06 and twice with dielectric-dependent PBE0, 6 runs (129 atoms): 120 to 178 s each on 16 vCPUs (AMD EPYC)."]}